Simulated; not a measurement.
{"formula": "Sr2P2O7", "space_group": "C2/m", "property": "spin–orbit splittings at the band edges", "method": {"name": "r²SCAN with spin–orbit coupling", "program": "dft", "known_error": "In our tests on 11 semiconductors with no atom heavier than tellurium, r²SCAN's split-off energies were typically 5% under the measured ones (in Carrier and Wei, arXiv:cond-mat/0403409), while its gaps are usually too narrow, and its spin splittings have had only one test against measurement (Sakano et al., arXiv:1205.3005)."}, "notes": ["The bands, and so the gap, were made self-consistent with spin–orbit coupling, with no atom moved.", "The crystal has an inversion, which with time reversal keeps every level twofold, so no band's spins are split.", "Coordinates of k are in the reciprocal axes of the conventional cell.", "The remaining notes are on the crystal's structure and ground state.", "The gap in r²SCAN is typically 20 to 30% too narrow, by our tests."], "structure": {"cell": {"a": 7.167, "b": 9.622, "c": 4.771, "beta": 99.68}, "sites": [["Sr", "4g", 0, 0.3064, 0], ["P", "4i", 0.2087, 0, 0.4189], ["O", "2c", 0, 0, 0.5], ["O", "4i", 0.3453, 0, 0.6988], ["O", "8j", 0.2237, 0.132, 0.2476]], "relaxed_in": "r²SCAN", "starting_structure": "a calculated one from the Alexandria database"}, "values": {"r²SCAN_gap_without_the_coupling_eV": 5.57, "r²SCAN_gap_with_the_coupling_eV": 5.57, "valence_top_at": "zone-boundary point k = (0, 0, 0.5)", "conduction_bottom_at": "Γ", "valence_spin_splitting_meV": 0, "valence_spin_splitting_coefficient_α_eV_Å": 0, "conduction_spin_splitting_meV": 0, "conduction_spin_splitting_coefficient_α_eV_Å": 0}, "ground_state": {"method": "r²SCAN", "program": "dft", "energy_above_hull_meV_per_atom": 70, "magnetic_order": "none"}, "notes_on_the_results": {"notes": ["Without the coupling, neither edge is a threefold level that lies clear of the other bands, so no split-off energy is given.", "The remaining notes are on the crystal's structure and ground state.", "The crystal lies 70 meV per atom above another structure of this formula, a measured one (COD 1542122) in space group Pnma."]}, "run_times": {"this_property": ["r²SCAN+SOC single point with band energies (11 atoms, 75 k-points, with a search for the band edges over many further k-points): 8 s on 16 vCPUs (AMD EPYC)."]}}